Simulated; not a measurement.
{"material": "amorphous SiO₂/largely crystalline HfO₂ with an oxide layer of 75% Yb and 25% Ba", "family": "dipole layers between amorphous silica and largely crystalline hafnia", "design": {"dopant": "Ba", "codopant": "Yb", "share": 75}, "added_cations_1e14_per_cm2": {"Ba": 1.81, "Yb": 5.44}, "method": "Learned potentials made this structure. NEP89 quenched the two films, and PET-MAD relaxed them, and then, with every mass set to 25 u, melted the middle of the stack at 5000 K, held it at 3200 K for 4.5 ps, cooled it to 1400 K in 9 ps and then to 100 K, and relaxed it. r²SCAN in VASP at 420 eV (PAW, Γ point, dipole correction) then relaxed it for up to 12 steps, towards 0.12 eV/Å. Atoms tagged 0 stayed where the potentials put them, and those tagged 2 moved as one body. A threshold shift is the vacuum step of a blank, which is the same stack with a layer of HfO₂, less this stack's. The learned potential is poor for open 4f shells, so it melted Lu in place of Yb, and only the DFT relaxation tells the two apart. There Yb is trivalent, with its 4f electrons held in the core, so their levels are left out of the gap. Our DFT code has no PAW file of Eu, Gd or Yb with 4f in the core, so VASP calculated these cells. The undoped ones are our DFT code's.", "check_against_measurements": "This method missed its check: for six elements, differences between mean shifts were 0.32 V off, where 0.25 was allowed and predicting no change gives 0.44. That supports a large change's direction, and not its size. The other quantities are unchecked. No measured shift was compared for Ba. No measured shift was compared for Yb.", "limits": "There is no silicon channel, gate metal or fixed charge, and the layer was put at the interface by hand. The potentials have no explicit long-range electrostatics. PET-MAD's energies favour large dipoles more than r²SCAN's do, so it probably exaggerates differences between layers. The slab's free faces can set its gap. The melt's height is fixed by an assumed volume for each oxide, which the added thickness mostly repeats.", "note": "This is one small glass. Its step scatters from glass to glass by 0.6 to 1.2 V, depending on the layer, so only the mean of many is a prediction. A state's shares are of its weight inside VASP's PAW spheres, and another division would give other shares.", "zero_of_the_shifts": "The blank only adds HfO₂ to HfO₂, which should shift nothing, yet its vacuum step lies 0.26 ± 0.05 V from that of the stack with no layer, for an unknown cause. So the zero of these shifts is unsure by about that much, and those from the blank were mostly more negative than the measured ones.", "threshold_shift_of_all_cells_V": {"mean": -0.688, "standard_error": 0.084, "cells": 128, "mean_from_the_stack_with_no_layer": -0.423}, "r2SCAN": {"vacuum_step_hafnia_less_silica_eV": -2.402, "slab_gap_eV": 3.565, "highest_filled_state_shares": {"O": 0.97, "Si": 0.01, "Hf": 0.0, "Yb": 0.03, "Ba": 0.0}, "lowest_empty_state_shares": {"O": 0.15, "Si": 0.0, "Hf": 0.84, "Yb": 0.01, "Ba": 0.0}, "threshold_shift_V": 0.58, "largest_force_left_eV_per_angstrom": 0.168, "dopants": {"Ba": {"effective_coordination_number": 6.42, "oxygen_bond_angstrom": 2.746, "share_of_its_oxygens_on_Si": 0.47, "share_of_its_oxygens_on_Hf": 0.53}, "Yb": {"effective_coordination_number": 4.27, "oxygen_bond_angstrom": 2.128, "share_of_its_oxygens_on_Si": 0.59, "share_of_its_oxygens_on_Hf": 0.45}}, "Si_O_Si_bridges": 41, "oxygens_on_one_Si": 14, "O_O_bonds": 0}, "structure_from_the_learned_potentials": {"cell_angstrom": [10.5, 10.5, 29.0], "elements": "O O Si O O O O O O Si Si Si Si O O Si O Si O O O Si Si O O Si O O Si O O O O Si O Si Si O O Si O O O O O O O O Si O O O Si O O O O Si Si Si Si O Si Si O O O O O Si O O Hf O O Hf O Hf Hf O O O Hf Hf O O Hf O Hf O Hf O O O Hf O Hf O O O O O Hf O O O O O O O O O O O O O O O O Hf O O Hf Hf O O O Hf O O Hf Hf O O O Hf O O Hf Hf O Hf Hf Hf Yb O Yb O Yb O O O Yb Ba Yb O O O O O Yb Ba O", "tags": "1100100101001000111011101110101010011110011010010110010101100001001110102121212121212111222222121111122122221112111121111112112222112222122121221111111111111111111", "positions_angstrom": [[1.58, 6.701, 13.813], [4.267, 8.409, 9.883], [0.344, 5.976, 6.186], [9.718, 9.804, 5.374], [2.843, 1.247, 12.291], [4.152, 6.838, 7.872], [7.251, 0.693, 5.258], [10.462, 5.786, 11.865], [0.529, 8.757, 7.493], [3.341, 10.491, 13.187], [0.458, 9.596, 8.865], [3.5, 6.407, 6.445], [8.168, 2.441, 16.327], [6.832, 5.11, 6.736], [0.654, 3.058, 7.917], [5.507, 4.121, 6.604], [6.949, 10.31, 9.711], [8.509, 10.347, 13.808], [7.454, 5.148, 9.059], [6.113, 8.684, 7.878], [0.922, 2.357, 13.47], [6.165, 4.109, 9.444], [9.047, 5.439, 12.608], [4.323, 5.068, 5.989], [1.304, 2.459, 10.543], [10.059, 9.556, 11.534], [5.368, 6.006, 13.265], [5.189, 3.599, 8.112], [0.337, 2.099, 9.229], [5.562, 2.706, 5.732], [9.01, 6.145, 14.042], [8.28, 10.356, 7.462], [2.292, 9.937, 14.385], [6.818, 10.139, 8.145], [4.544, 0.043, 5.342], [1.326, 1.728, 12.001], [6.146, 5.132, 12.174], [3.409, 9.257, 12.132], [8.603, 9.903, 12.21], [5.759, 1.071, 5.895], [3.595, 9.379, 7.493], [2.248, 7.105, 11.235], [6.629, 2.771, 10.15], [9.48, 6.137, 7.115], [5.44, 4.92, 10.721], [8.721, 3.647, 7.466], [3.735, 7.748, 5.483], [9.771, 9.298, 9.956], [0.486, 8.895, 5.859], [9.377, 2.05, 9.837], [7.506, 9.364, 14.586], [1.92, 6.02, 6.663], [4.563, 8.34, 8.297], [9.076, 3.787, 12.785], [1.916, 9.595, 5.414], [7.647, 5.732, 11.858], [0.292, 7.362, 5.289], [2.918, 8.523, 10.75], [7.863, 3.089, 13.576], [8.717, 0.44, 5.99], [3.476, 9.358, 5.864], [0.119, 4.393, 5.707], [10.071, 3.192, 6.701], [1.042, 6.927, 12.303], [9.642, 1.796, 5.989], [0.574, 0.648, 8.489], [1.78, 9.244, 9.832], [9.695, 1.85, 16.273], [6.448, 3.633, 13.0], [8.234, 5.179, 7.603], [4.618, 0.56, 14.006], [5.866, 0.78, 7.492], [6.574, 5.923, 22.215], [1.344, 5.643, 18.044], [4.825, 7.036, 21.924], [6.605, 6.911, 18.305], [6.573, 4.55, 23.687], [4.783, 4.274, 19.542], [1.327, 3.259, 23.315], [6.633, 8.372, 19.798], [3.076, 4.55, 23.686], [6.498, 0.377, 20.098], [8.326, 8.509, 23.311], [2.976, 1.686, 18.281], [1.328, 9.764, 21.728], [8.311, 8.2, 17.841], [8.301, 4.359, 19.613], [1.251, 2.915, 18.013], [3.074, 5.923, 22.212], [3.075, 9.8, 23.687], [10.075, 0.676, 22.211], [10.075, 4.552, 23.688], [3.075, 2.109, 23.742], [6.575, 7.359, 23.74], [1.355, 9.522, 19.57], [1.327, 4.514, 21.731], [10.121, 6.955, 18.265], [10.101, 5.664, 20.034], [4.853, 8.115, 18.091], [4.824, 5.587, 17.99], [3.228, 7.121, 16.106], [8.323, 4.514, 21.732], [8.326, 3.259, 23.315], [10.099, 8.391, 19.716], [10.075, 2.111, 23.739], [3.074, 7.359, 23.738], [4.825, 1.788, 21.924], [10.075, 7.362, 23.739], [8.29, 0.512, 18.274], [0.41, 0.391, 11.808], [6.503, 6.882, 16.189], [8.324, 9.764, 21.727], [9.979, 3.15, 19.792], [10.129, 0.394, 20.082], [4.78, 2.806, 17.877], [4.837, 0.303, 18.081], [8.325, 7.039, 21.923], [3.089, 5.66, 20.005], [6.564, 5.658, 20.011], [6.455, 1.614, 18.477], [3.063, 8.358, 19.84], [6.541, 3.144, 19.797], [10.086, 1.65, 18.449], [6.575, 0.673, 22.214], [3.031, 0.407, 19.979], [3.064, 3.148, 19.751], [10.074, 9.802, 23.681], [1.326, 8.509, 23.311], [4.825, 9.761, 21.73], [1.327, 1.791, 21.924], [8.338, 9.492, 19.592], [1.308, 4.303, 19.585], [4.826, 4.512, 21.729], [6.576, 2.109, 23.74], [6.576, 9.8, 23.686], [4.826, 8.507, 23.313], [3.799, 4.098, 15.186], [8.325, 1.79, 21.923], [3.075, 0.674, 22.215], [3.108, 6.951, 18.307], [1.325, 7.039, 21.922], [4.82, 9.471, 19.649], [10.074, 5.924, 22.215], [4.826, 3.258, 23.313], [1.507, 8.118, 15.408], [8.391, 5.701, 18.109], [4.784, 5.883, 15.266], [7.976, 1.441, 13.468], [8.365, 7.537, 15.431], [0.201, 8.33, 12.334], [1.457, 8.226, 17.885], [1.191, 0.385, 18.02], [4.643, 2.283, 15.449], [5.258, 9.384, 15.839], [0.959, 1.04, 15.137], [6.756, 1.594, 16.291], [9.931, 10.164, 14.556], [10.302, 7.11, 16.217], [8.169, 3.024, 17.861], [7.999, 3.526, 15.146], [7.778, 1.281, 10.782], [1.161, 4.589, 15.343], [2.855, 1.542, 16.212]]}, "structure_after_r2SCAN": {"cell_angstrom": [10.5, 10.5, 29.0], "elements": "O O Si O O O O O O Si Si Si Si O O Si O Si O O O Si Si O O Si O O Si O O O O Si O Si Si O O Si O O O O O O O O Si O O O Si O O O O Si Si Si Si O Si Si O O O O O Si O O Hf O O Hf O Hf Hf O O O Hf Hf O O Hf O Hf O Hf O O O Hf O Hf O O O O O Hf O O O O O O O O O O O O O O O O Hf O O Hf Hf O O O Hf O O Hf Hf O O O Hf O O Hf Hf O Hf Hf Hf Yb O Yb O Yb O O O Yb Ba Yb O O O O O Yb Ba O", "tags": "1100100101001000111011101110101010011110011010010110010101100001001110102121212121212111222222121111122122221112111121111112112222112222122121221111111111111111111", "positions_angstrom": [[1.393, 6.568, 13.576], [4.255, 8.405, 9.88], [0.344, 5.976, 6.186], [9.718, 9.804, 5.374], [2.652, 1.249, 12.117], [4.152, 6.838, 7.872], [7.251, 0.693, 5.258], [10.208, 5.93, 11.521], [0.529, 8.757, 7.493], [3.168, 10.538, 13.032], [0.458, 9.596, 8.865], [3.5, 6.407, 6.445], [7.955, 2.552, 16.026], [6.832, 5.11, 6.736], [0.654, 3.058, 7.917], [5.507, 4.121, 6.604], [6.9, 10.326, 9.712], [8.343, 10.413, 13.685], [7.438, 5.151, 9.056], [6.113, 8.684, 7.878], [0.744, 2.383, 13.398], [6.118, 4.142, 9.415], [8.832, 5.54, 12.318], [4.323, 5.068, 5.989], [1.154, 2.559, 10.511], [9.95, 9.569, 11.48], [5.085, 6.138, 13.054], [5.189, 3.599, 8.112], [0.276, 2.104, 9.182], [5.562, 2.706, 5.732], [8.87, 6.211, 13.768], [8.28, 10.356, 7.462], [2.114, 10.002, 14.226], [6.818, 10.139, 8.145], [4.544, 0.043, 5.342], [1.142, 1.783, 11.925], [5.907, 5.248, 12.018], [3.323, 9.223, 12.103], [8.473, 9.886, 12.122], [5.759, 1.071, 5.895], [3.595, 9.379, 7.493], [2.14, 7.093, 11.079], [6.577, 2.862, 10.233], [9.48, 6.137, 7.115], [5.248, 4.977, 10.566], [8.721, 3.647, 7.466], [3.735, 7.748, 5.483], [9.749, 9.228, 9.912], [0.486, 8.895, 5.859], [9.286, 2.046, 9.705], [7.262, 9.489, 14.421], [1.92, 6.02, 6.663], [4.563, 8.34, 8.297], [8.864, 3.876, 12.465], [1.916, 9.595, 5.414], [7.389, 5.879, 11.696], [0.292, 7.362, 5.289], [2.88, 8.509, 10.695], [7.69, 3.202, 13.338], [8.717, 0.44, 5.99], [3.476, 9.358, 5.864], [0.119, 4.393, 5.707], [10.071, 3.192, 6.701], [0.886, 6.915, 12.079], [9.642, 1.796, 5.989], [0.574, 0.648, 8.489], [1.771, 9.304, 9.83], [9.453, 1.913, 15.984], [6.232, 3.777, 12.915], [8.234, 5.179, 7.603], [4.446, 0.666, 13.797], [5.866, 0.78, 7.492], [6.282, 5.987, 21.809], [1.051, 5.728, 17.703], [4.533, 7.1, 21.518], [6.307, 6.988, 17.948], [6.281, 4.614, 23.282], [4.508, 4.362, 19.152], [1.034, 3.323, 22.91], [6.344, 8.46, 19.424], [2.784, 4.614, 23.28], [6.214, 0.454, 19.72], [8.033, 8.573, 22.905], [2.73, 1.784, 17.942], [1.036, 9.828, 21.323], [8.011, 8.269, 17.495], [8.023, 4.438, 19.237], [0.979, 2.982, 17.672], [2.782, 5.987, 21.807], [2.782, 9.864, 23.281], [9.783, 0.74, 21.805], [9.783, 4.616, 23.282], [2.783, 2.173, 23.336], [6.283, 7.423, 23.334], [1.057, 9.61, 19.168], [1.034, 4.578, 21.326], [9.832, 7.038, 17.924], [9.808, 5.746, 19.659], [4.562, 8.178, 17.77], [4.52, 5.669, 17.606], [2.907, 7.268, 15.819], [8.031, 4.578, 21.327], [8.033, 3.323, 22.909], [9.804, 8.491, 19.348], [9.783, 2.175, 23.334], [2.782, 7.422, 23.332], [4.533, 1.852, 21.519], [9.783, 7.426, 23.333], [8.01, 0.603, 17.92], [0.203, 0.463, 11.726], [6.196, 6.96, 15.867], [8.031, 9.828, 21.321], [9.712, 3.245, 19.45], [9.863, 0.475, 19.698], [4.525, 2.9, 17.547], [4.58, 0.394, 17.728], [8.032, 7.102, 21.518], [2.809, 5.744, 19.629], [6.264, 5.731, 19.628], [6.186, 1.704, 18.126], [2.758, 8.462, 19.46], [6.27, 3.231, 19.427], [9.812, 1.745, 18.12], [6.282, 0.737, 21.809], [2.733, 0.49, 19.593], [2.792, 3.249, 19.38], [9.782, 9.866, 23.275], [1.034, 8.573, 22.906], [4.532, 9.825, 21.324], [1.034, 1.854, 21.518], [8.041, 9.56, 19.197], [1.03, 4.382, 19.211], [4.534, 4.576, 21.324], [6.284, 2.173, 23.335], [6.284, 9.864, 23.28], [4.533, 8.571, 22.908], [3.468, 4.187, 14.907], [8.033, 1.854, 21.518], [2.782, 0.737, 21.81], [2.795, 7.051, 17.946], [1.032, 7.103, 21.517], [4.534, 9.55, 19.269], [9.782, 5.988, 21.81], [4.534, 3.322, 22.907], [1.156, 8.146, 14.993], [8.095, 5.78, 17.748], [4.411, 5.973, 15.011], [7.864, 1.533, 13.3], [8.077, 7.588, 15.131], [0.178, 8.395, 12.32], [1.135, 8.304, 17.548], [0.907, 0.476, 17.596], [4.425, 2.428, 15.124], [4.94, 9.418, 15.524], [0.782, 1.042, 15.074], [6.519, 1.768, 15.96], [9.752, 10.136, 14.45], [10.003, 7.16, 15.912], [7.953, 3.106, 17.562], [7.916, 3.684, 14.887], [7.735, 1.324, 10.726], [0.775, 4.576, 15.06], [2.685, 1.631, 15.924]]}, "run_times": ["melt and quench of 2 cells with the learned potential PET-MAD, 64 runs (163 atoms): 3,443 to 9,035 s each on 4 vCPUs (AMD EPYC, Intel Xeon).", "r²SCAN relaxation in VASP, 128 runs (163 atoms): 1,469 to 5,126 s each on 16 vCPUs (AMD EPYC, Intel Xeon).", "HSE06 single point in VASP, 4 runs (163 atoms): 1,320 to 2,649 s each on 16 vCPUs (AMD EPYC, Intel Xeon)."]}